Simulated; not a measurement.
{"formula": "BaNiO3", "space_group": "P6_3/mmc", "property": "point defect", "of": {"defect": "La on Ba's site"}, "method": {"name": "r²SCAN supercell at one k-point, searched from several starting structures in PBEsol, relaxed in VASP, given its energies by single points in our DFT code, corrected for its size, and set against HSE06's band edges", "program": "VASP 6.6.1 for the supercells' structures, with our DFT code for their energies, our DFT code for the band edges and the permittivity, and pydefect 0.10.1 for the correction", "known_error": "Twenty donors' levels were 0.15 eV from measured ones on average, but the seven deeper than 0.1 eV were 0.4 off and the worst 1.4; formation energies were 0.5 eV off for Schottky and Frenkel pairs, nearly all in halides, and a like calculation of neutral oxygen vacancies was 0.8 eV off. All those tests but the oxygen vacancies' had VASP's energies for the supercells, and not our DFT code's. The cells weren't relaxed again in our DFT code, which would usually change the energies only slightly."}, "notes": ["Charges from +1 to −1 were calculated, in a supercell of 60 atoms whose images lie 9.6 Å apart. There, at one mean-value k-point, away from Γ, VASP relaxed eight defect structures with PBEsol, and then, with r²SCAN, the best at each charge that the defect held. A relaxation stops, often at its first step in the second functional, once it is predicted to gain under 4 meV more in the first or 8 meV in the second, and that gain is counted. One that runs out of steps may have up to 50 meV left. The size correction (after Kumagai and Oba) uses a static permittivity of 12 to 103 by axis.", "Only the nearest neighbours are listed, so longer bonds may be left out. The host's Ni may turn high-spin beside a defect, which wasn't sought, so lower states may have been missed. In such a compound of Ni, HSE06's gap may be too wide as well as too narrow, and the levels' depths err with it. The edges' error also passes into the formation energies of charged states, and of those with a shallow or localised carrier.", "The remaining notes are on the crystal's structure and ground state.", "The gap in r²SCAN is typically 20 to 30% too narrow, by our tests."], "caution": "Some of these results are doubtful; see the notes after them.", "structure": {"cell": {"a": 5.65, "c": 4.779}, "sites": [["Ba", "2c", "1/3", "2/3", 0.25], ["Ni", "2a", 0, 0, 0], ["O", "6h", 0.8533, 0.7066, 0.25]], "relaxed_in": "r²SCAN", "starting_structure": "a measured one from the Crystallography Open Database"}, "values": {"host_band_gap_eV": 3.25, "stable_charges": [1], "further_charges_may_be_stable": true, "transition_levels": [], "formation_energy_with_fermi_level_at_valence_band_top_eV": {"+1": -1.34}, "formation_energy_with_fermi_level_in_mid_gap_eV": 0.28, "growth_for_these_energies": {"favours_the_defect": "most", "chemical_potentials_from_elements_at_0_K_eV": {"La": -7.0, "Ba": -4.34}, "in_equilibrium_with": ["solid LaNiO₃ from the Materials Project"]}}, "ground_state": {"method": "r²SCAN", "program": "our DFT code", "energy_above_hull_meV_per_atom": 0, "magnetic_order": "none"}, "notes_on_the_results": {"notes": ["Aligned by the mean electrostatic potential, HSE06's valence-band top lies 1.19 eV below r²SCAN's, and its conduction-band bottom 0.45 eV above r²SCAN's, whose gap is 1.61 eV with the supercell's settings. Unless it is said below, a deep level stays put while those edges move, so its depth changes by that edge's shift.", "The formation energies and levels are from single points in our DFT code with r²SCAN, at the same k-point, on the structures that VASP relaxed: the perfect cell's and the defect's at a charge of +1, and also as the trapped electron distorts it. The elements' energies are our DFT code's too, as the chemical potentials are. The structures, the spins, the orbitals that decide which states count and the relaxation that follows a capture are VASP's. So are r²SCAN's own gap and band edges above, and the energy by which the perfect crystal traps a carrier, which therefore compares only roughly with the energies here.", "It isn't known whether the defect can turn negative.", "At a charge of +1, it has 9 O at 2.59 to 2.73 Å, where Ba had 12 O at 2.83 to 3.01 Å (of which 3 O are now 3.36 Å away), and lies 0.4 Å off the site. At a charge of 0 the defect has the localised electron. 51% of its orbital is on one Ni, with 28% in all on two O nearby. The Ni's 6 bonds to O, of 1.85 to 1.88 Å, lengthen by between 0.00 and 0.20 Å.", "The following capture's numbers are only for information, and aren't settled, since the energy of one of its two charges isn't. At a charge of 0 the defect can capture a hole from the valence-band top, which frees 2.53 eV. The atoms then move, by 2.4 amu^½ Å in mass-weighted distance, and give 0.83 eV to phonons, so the emission peaks at 1.70 eV. Of that relaxation, 0.29 eV is the correction for the cell's size, mostly for the ions' polarisation beyond it. The motion and its forces are only those within the cell. By the forces that set off that motion, the phonons' mean energy is 49 meV, and so the Huang–Rhys factor is 17. That makes the band 0.48 eV wide at half its height in the cold, and 0.55 eV at 300 K. The two states' parabolas cross 0.87 eV up, which is the classical barrier to capture without light. Any error in HSE06's gap passes into these energies.", "Where La has a partly filled d or f shell, its levels are less sure, since r²SCAN misplaces such a shell. At a charge of −1 the extra electrons spread widely from each of the search's usual starting structures that settled in PBEsol, whose conduction band lies too low. So four distorted starting structures were relaxed again at a k-point where that band lies 0.09 eV higher. None gave a settled structure with those electrons localised in the gap. A DX centre isn't ruled out.", "An electron traps itself beside it by 0.72 eV, and in the perfect crystal by 0.64 eV, both by VASP, so the defect hardly binds it, and the energy and levels at a charge of 0 aren't counted.", "These numbers aren't settled, and are only for information. With the Fermi level at the valence-band top, the formation energy came out at 1.19 eV at a charge of 0. A localised carrier's energy is from an orbital of the distorted cell without it, and moves with its band edge from r²SCAN to HSE06. Counted from the valence-band top, the runs put the level (+1/0) at 2.53 eV.", "O₂ is taken as no richer than at 1000 K and 1 bar, and all else is at 0 K. With the Fermi level less than 1.34 eV above the valence-band top its energy is below zero, so it would form until it had pushed the Fermi level back."]}, "run_times": {"this_property": ["Our DFT code, r²SCAN single point, 4 runs: from 6 s (10 atoms, 80 k-points) to 57 s (60 atoms, 1 k-point, charged cell) on 4 vCPUs, summing to 2.0 min.", "Our DFT code, HSE06 single point with band energies (10 atoms, 80 k-points, bands at 2 k-points): 32 s on 16 vCPUs (AMD EPYC).", "Our DFT code, r²SCAN single point with band energies, 2 runs (10 atoms, 150 k-points): 6 s (bands at 4 k-points) and 16 s (bands at 16 k-points) on 4 vCPUs.", "Our DFT code, r²SCAN DFPT Γ-point phonons, permittivity and Born charges with their ground state (10 atoms, 150 k-points, further k-points of its own for the field's response): 18 s on 16 vCPUs (AMD EPYC).", "Our DFT code, r²SCAN DFPT Γ-point phonons with their ground state (10 atoms, 576 k-points): 37 s on 16 vCPUs (AMD EPYC).", "pydefect, finite-size charge corrections, 15 runs: 2 to 4 s each on 4 vCPUs (AMD EPYC), summing to 45 s.", "Its runs, timed or not, include those on the perfect crystal, and any on an element, but not those behind its hull of competing phases."]}}